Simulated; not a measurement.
{"formula": "Gd3InN", "space_group": "Pm-3m", "property": "Mössbauer parameters", "of": {"nucleus": "155Gd"}, "method": {"name": "r²SCAN", "program": "dft", "known_error": "In our tests its isomer shifts missed 17 measured ones by 0.02 mm/s on average, of a range of 0.7."}, "notes": ["The parameters are for atoms at rest. Velocities are for the γ ray of 86.5 keV. The coupling is eQVzz, for the ground level's tabulated quadrupole moment Q of +1270 mb (Stone, IAEA, INDC(NDS)-0833, 2021).", "The isomer shift is against a source in SmPd₃, from the density at the nucleus by a straight line that is fitted to the measured shifts of 17 sites. Thirteen of those sites are in closely related silicides, and none is in an oxide. In our tests on three metals, Vzz was 0.4 to 1.6 times the measured one.", "Spin–orbit coupling is left out, which can move the gradients at and beside Gd and In. In our tests it moved some heavy elements' by next to nothing, and Bi's in Bi₂Se₃ by over half.", "The gradients are those of the magnetic state, whose order, uneven filling of the orbitals or slight distortion can give a site a gradient or an asymmetry that the structure's symmetry forbids.", "The remaining notes are on the crystal's structure and ground state.", "r²SCAN can choose the wrong magnetic order in a metal."], "values": {"sites": {"Gd": {"isomer_shift_mm_per_s": 0.38, "quadrupole_coupling_mm_per_s": -13.23, "Vzz_1e21_V_per_m2": -30.1, "asymmetry": 0, "Vzz_axis": "along ⟨100⟩ (towards a neighbouring N)"}}}, "structure": {"cell": {"a": 4.876}, "sites": [["Gd", "3c", 0, 0.5, 0.5], ["In", "1a", 0, 0, 0], ["N", "1b", 0.5, 0.5, 0.5]], "relaxed_in": "r²SCAN", "starting_structure": "a measured one from the Crystallography Open Database"}, "ground_state": {"method": "r²SCAN", "program": "dft", "energy_above_hull_meV_per_atom": 0, "magnetic_order": "ferromagnetic"}, "notes_on_the_results": {"notes": ["No hyperfine field is given, since in our tests at Eu and Gd its contact part was 3 to 8 times the whole measured field."]}, "run_times": {"this_property": ["r²SCAN single point with electric field gradients, 2 runs (5 atoms, spin-polarised): 38 s (1,458 k-points) and 84 s (3,456 k-points) on 4 vCPUs (AMD EPYC)."]}}